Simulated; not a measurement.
{"formula": "C13H8Br2INO", "space_group": "P-1", "property": "orbital make-up of the electronic states", "method": {"name": "r²SCAN+rVV10, with Löwdin's projections of the states", "program": "our DFT code", "known_error": "In our tests on 61 crystals, our DFT code and VASP agreed within 0.05 eV on a centre and 1 point on a share nine times in ten, but another choice of orbitals often changes a share by 10 to 60% of itself, and typically moves a centre by 0.1 eV, or by 0.3 for an early metal's d and 0.7 for a metal's p."}, "notes": ["Our DFT code projects the states on free atoms' orbitals, made orthogonal by Löwdin's method, and our own script averages over energy, so counts and shares are approximate.", "A shell's centre is the mean energy of the middle 80% of its filled states, over all its element's atoms, and its marks are the means around their 10% and 90% points. Its count includes its share of the bonds, so a formally empty shell has one too.", "Energies are from the valence-band top, and states are counted down to −12 eV. A shell may have gaps between its marks, so its centre is a mean and needn't be a level. Weight in a distant band can pull a mark far out, and the centre too.", "The shares of the highest filled and the lowest empty state are means over any states that are degenerate with them. Those within 0.3 eV can differ, since a flatter band nearby can outweigh that state.", "The rest of the states lies in shells that aren't named, such as most elements' outer s, or in no orbital, as between the atoms.", "These states are calculated without spin–orbit coupling, which would split Br 4p and I 5p.", "The remaining notes are on the crystal's structure and ground state.", "In a crystal of molecules, the gap in r²SCAN+rVV10 was typically 35 to 45% narrower than by G₀W₀ in our tests."], "caution": "Some of these results are doubtful; see the notes after them.", "values": {"filled_shells": {"C 2p": {"electrons_per_atom": 2.7, "centre_eV": -5.23, "lower_mark_eV": -9.8, "upper_mark_eV": -1.2}, "H 1s": {"electrons_per_atom": 0.7, "centre_eV": -6.42, "lower_mark_eV": -10.3, "upper_mark_eV": -3.3}, "O 2p": {"electrons_per_atom": 4.6, "centre_eV": -5.12, "lower_mark_eV": -9.5, "upper_mark_eV": -1.4}, "N 2p": {"electrons_per_atom": 3.5, "centre_eV": -4.33, "lower_mark_eV": -9.2, "upper_mark_eV": -1.3}, "I 5p": {"electrons_per_atom": 4.9, "centre_eV": -1.72, "lower_mark_eV": -4.4, "upper_mark_eV": -0.5}, "Br 4p": {"electrons_per_atom": 5.0, "centre_eV": -2.78, "lower_mark_eV": -5.8, "upper_mark_eV": -1.2}}, "shares_within_0.3_eV_of_the_valence_band_top_percent": {"C 2p": 57, "I 5p": 16, "Br 4p": 11, "O 2p": 10, "N 2p": 5, "the rest": 1}, "shares_within_0.3_eV_of_the_conduction_band_bottom_percent": {"C 2p": 76, "N 2p": 16, "I 5p": 2, "O 2p": 2, "Br 4p": 1, "the rest": 3}, "shares_of_the_highest_filled_state_percent": {"C 2p": 57, "I 5p": 23, "Br 4p": 7, "O 2p": 7, "N 2p": 6, "the rest": 1}, "shares_of_the_lowest_empty_state_percent": {"C 2p": 75, "N 2p": 16, "I 5p": 3, "O 2p": 2, "Br 4p": 1, "the rest": 3}}, "structure": {"cell": {"a": 7.775, "b": 8.466, "c": 11.08, "alpha": 86.81, "beta": 74.64, "gamma": 66.83}, "sites": [["C", "2i", 0.0154, 0.1113, 0.162], ["C", "2i", 0.034, 0.6592, 0.6502], ["C", "2i", 0.0716, 0.165, 0.3573], ["C", "2i", 0.0875, 0.7129, 0.844], ["C", "2i", 0.0945, 0.0508, 0.2618], ["C", "2i", 0.1128, 0.5969, 0.7504], ["C", "2i", 0.2652, 0.9595, 0.4703], ["C", "2i", 0.3157, 0.0391, 0.6664], ["C", "2i", 0.348, 0.9124, 0.5752], ["C", "2i", 0.4081, 0.9872, 0.7631], ["C", "2i", 0.4651, 0.7401, 0.5851], ["C", "2i", 0.4539, 0.3057, 0.3152], ["C", "2i", 0.4795, 0.1839, 0.2255], ["H", "2i", 0.0352, 0.0205, 0.0894], ["H", "2i", 0.0522, 0.5705, 0.5764], ["H", "2i", 0.1737, 0.9134, 0.2636], ["H", "2i", 0.1904, 0.4599, 0.755], ["H", "2i", 0.1558, 0.2073, 0.5812], ["H", "2i", 0.3081, 0.8562, 0.3998], ["H", "2i", 0.4112, 0.2208, 0.1492], ["H", "2i", 0.4892, 0.6451, 0.514], ["O", "2i", 0.2042, 0.2029, 0.6591], ["N", "2i", 0.1491, 0.1158, 0.4605], ["I", "2i", 0.2034, 0.6254, 0.9976], ["Br", "2i", 0.3027, 0.5411, 0.2999], ["Br", "2i", 0.3798, 0.1595, 0.8769]], "relaxed_in": "r²SCAN+rVV10", "starting_structure": "a measured one from the Crystallography Open Database"}, "ground_state": {"method": "r²SCAN+rVV10", "program": "our DFT code", "energy_above_hull_meV_per_atom": 302, "magnetic_order": "none"}, "notes_on_the_results": {"notes": ["What a shell has below the lowest energy that is counted, as in the 2s bands of N, O and F, is left out, so its count can be short. That limit may run through a band here, so the marks and centres of H 1s may depend on it.", "The remaining notes are on the crystal's structure and ground state.", "Its volume ends 7% smaller than in the measured structure from which it began. The calculation leaves out thermal and zero-point expansion."]}, "run_times": {"this_property": ["Our DFT code, r²SCAN+rVV10 single point with density of states (52 atoms, 48 k-points, 336-point k-mesh for the density of states): 2.1 min on 16 vCPUs (AMD EPYC)."]}}